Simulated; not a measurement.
{"material": "amorphous As₁₂Ge₈S₈₀", "family": "infrared chalcogenide glasses", "design": {"base": "S", "second": "As", "second_percent": 12, "third": "Ge", "third_percent": 8, "fourth": null, "fourth_percent": 0}, "nominal_atomic_percent": {"As": 12.0, "Ge": 8.0, "S": 80.0}, "method": "One cell of this glass, which learned potentials quenched from the melt and DFT then relaxed. One cell's values scatter about the glass's. The melts were cooled under a load, which was chosen to bring six trial glasses near their measured densities. So fast a quench leaves more disorder than a real glass has, and the composition may really crystallise or unmix. VASP then calculated the cells in r²SCAN+rVV10 at one k-point, without spin. A learned potential proposes how the ions follow a strain or a field, and directions in which it slides are pinned. That can leave one cell's modulus a fifth too high. The moduli are Voigt's averages, an upper bound. Neighbours are counted within 0.4 Å of the sum of their covalent radii but not across four-membered rings, and their means are over the atoms. The mean bond length averages each kind of bond's median. The formation energy is from the elements' crystals and molecules, with no correction. The electrons' responses are plain r²SCAN's. The spectrum is of independent electrons on a finer mesh, with the empty bands raised by HSE06's shift. Tauc's line is fitted where α is 100,000 to 400,000 per cm. The index is at 1550 nm, from that spectrum alone. The index leaves out the defects' absorption, below the Tauc gap or under 0.25 eV in r²SCAN. A nearly gapless cell's index can be a fifth from the others'.", "check_against_measurements": {"summary": "Against measurements on chalcogenide films and glasses, this method's mean error, and its root-mean-square error in a change, were: density 3% low and 4% (32 cases, and 1 with no value); Young's modulus 14% low and 20% (32 cases); index 7% high and 11% (18 cases); dielectric constant κ 4% high and 24% (8 cases, and 2 with no value); Tauc gap 22% low and 29% (27 cases). Over amorphous materials of all sorts, they were 1% high and 2% for 50 bond lengths, and 1% high and 13% for 53 coordination numbers. Between like materials the Tauc gap did no better than predicting no change. There were too few cases to judge dielectric constant κ. No formation energy or thermal conductivity was compared.", "properties": {"density": {"bar": "met", "least_change_taken_as_resolved": "10%"}, "Young's modulus": {"bar": "missed, with an error in a change of 20%, against a bar of 13% and 44% for predicting no change", "least_change_taken_as_resolved": "22%"}, "refractive index": {"bar": "missed, with an error in a change of 11%, against a bar of 3.5% and 22% for predicting no change", "least_change_taken_as_resolved": "13%"}, "mean bond length": {"bar": "missed, with an error in a change of 2.7% among films, against a bar of 2% and 22% for predicting no change", "least_change_taken_as_resolved": "4%"}, "mean coordination number": {"bar": "missed, with an error in a change of 13% (15% among films), against a bar of 10% and 69% for predicting no change", "least_change_taken_as_resolved": "17%"}}, "failed": {"Tauc gap, between like materials": "an error in a change of 29%, against a bar of 9% and 24% for predicting no change"}}, "atoms_in_the_cell": {"As": 12, "Ge": 8, "S": 80}, "density_g_per_cm3": 2.524, "youngs_modulus_gpa": 9.991, "mean_coordination": 2.28, "mean_bond_length_angstrom": 2.18, "formation_energy_ev_per_atom": -0.035, "static_dielectric_constant": 5.885, "refractive_index": 2.197, "tauc_gap_ev": 2.126, "bulk_modulus_gpa": 9.537, "shear_modulus_gpa": 3.769, "electronic_dielectric_constant": 4.861, "hse06_gap_between_levels_at_gamma_ev": 2.153, "failures": [], "structure_from_the_learned_potential": {"cubic_cell_side_angstrom": 13.731, "positions_angstrom": {"As": [[0.554, 13.014, 2.723], [2.083, 13.571, 11.374], [6.533, 11.697, 6.939], [6.352, 13.706, 4.651], [3.649, 0.091, 2.486], [2.386, 2.739, 8.523], [10.375, 13.726, 8.753], [13.238, 3.213, 11.586], [10.767, 3.175, 9.536], [11.709, 12.406, 5.72], [3.378, 5.616, 3.425], [6.861, 11.834, 10.28]], "Ge": [[12.855, 6.649, 12.208], [0.876, 8.185, 5.574], [3.512, 10.653, 5.456], [11.394, 9.129, 4.368], [12.32, 1.042, 0.444], [8.932, 7.101, 5.613], [7.724, 1.394, 10.825], [5.986, 7.125, 9.92]], "S": [[12.61, 13.195, 8.93], [13.645, 13.005, 0.517], [8.607, 3.376, 10.291], [13.15, 2.968, 1.202], [1.509, 11.682, 5.543], [9.287, 2.128, 0.606], [8.677, 13.617, 12.269], [6.736, 10.163, 5.234], [8.853, 8.014, 11.509], [13.716, 9.299, 7.311], [11.115, 0.724, 4.922], [13.544, 8.954, 3.77], [11.817, 8.147, 13.543], [4.471, 3.087, 1.965], [0.885, 7.633, 1.06], [0.359, 1.201, 6.332], [4.361, 11.337, 7.402], [3.307, 0.776, 13.106], [0.817, 3.024, 13.446], [6.356, 2.446, 7.032], [8.52, 3.247, 2.109], [5.289, 0.447, 12.827], [10.711, 11.229, 4.038], [4.923, 8.623, 1.541], [8.452, 7.954, 3.599], [10.58, 4.452, 4.347], [10.329, 7.979, 2.774], [9.865, 4.776, 2.451], [13.064, 10.817, 11.285], [13.469, 9.216, 0.4], [4.8, 5.343, 10.714], [7.39, 10.398, 8.608], [1.731, 1.21, 2.812], [12.768, 7.431, 10.104], [12.228, 11.232, 9.492], [2.952, 4.44, 1.523], [7.464, 6.236, 8.479], [1.273, 6.754, 12.982], [4.656, 7.249, 0.027], [6.03, 2.236, 12.031], [5.065, 4.069, 6.916], [11.734, 4.741, 12.368], [2.896, 6.008, 10.245], [11.964, 1.395, 11.996], [12.952, 1.698, 4.749], [2.413, 11.456, 12.168], [2.444, 11.787, 2.451], [4.175, 0.477, 4.668], [9.882, 12.3, 7.061], [3.079, 8.447, 5.338], [6.887, 0.372, 2.439], [8.956, 6.834, 13.239], [0.212, 2.664, 7.846], [10.787, 8.176, 6.309], [10.968, 5.169, 8.39], [10.54, 1.98, 7.65], [1.333, 10.299, 10.879], [3.141, 3.49, 6.52], [4.913, 3.884, 3.819], [7.098, 7.499, 6.837], [8.97, 11.933, 11.163], [6.747, 9.475, 1.167], [12.855, 5.755, 8.931], [1.235, 10.947, 7.435], [4.437, 8.382, 8.905], [7.094, 0.092, 9.123], [1.176, 5.165, 3.986], [7.282, 1.989, 5.261], [0.716, 5.951, 5.821], [7.725, 12.419, 1.688], [6.921, 8.58, 11.408], [3.791, 13.727, 9.914], [2.901, 0.538, 8.158], [5.257, 10.854, 4.005], [9.001, 4.863, 5.598], [6.416, 11.378, 0.432], [5.98, 5.739, 0.575], [3.195, 6.812, 8.387], [7.469, 5.46, 12.932], [10.398, 0.587, 1.447]]}}, "structure_relaxed_by_dft": {"cubic_cell_side_angstrom": 13.858, "positions_angstrom": {"As": [[0.617, 13.167, 2.769], [2.168, 13.817, 11.494], [6.389, 11.804, 6.996], [6.535, 13.838, 4.6], [3.711, 0.193, 2.575], [2.403, 2.778, 8.458], [10.513, 13.829, 8.899], [13.486, 3.391, 11.914], [10.89, 3.149, 9.66], [11.744, 12.488, 5.814], [3.53, 5.637, 3.791], [6.911, 11.961, 10.329]], "Ge": [[12.859, 6.785, 12.296], [0.767, 8.231, 5.684], [3.406, 10.721, 5.573], [11.479, 9.153, 4.408], [12.512, 1.099, 0.512], [9.065, 7.07, 5.668], [7.832, 1.345, 10.904], [6.09, 7.116, 9.912]], "S": [[12.739, 13.257, 9.045], [0.037, 13.225, 0.534], [8.685, 3.341, 10.328], [13.236, 3.017, 1.403], [1.434, 11.798, 5.589], [9.432, 2.099, 0.553], [8.774, 13.653, 12.308], [6.594, 10.231, 5.33], [8.926, 7.975, 11.542], [13.662, 9.436, 7.331], [11.191, 0.693, 4.988], [13.634, 8.955, 3.811], [11.849, 8.261, 13.683], [4.29, 3.214, 1.934], [0.86, 7.684, 0.943], [0.267, 1.136, 6.438], [4.231, 11.383, 7.543], [3.375, 0.927, 13.201], [0.823, 3.259, 13.845], [6.434, 2.402, 7.032], [8.633, 3.24, 2.026], [5.355, 0.488, 12.996], [10.718, 11.254, 4.198], [4.979, 8.707, 1.481], [8.499, 7.998, 3.707], [10.688, 4.484, 4.259], [10.342, 8.073, 2.798], [9.897, 4.825, 2.4], [13.255, 10.931, 11.435], [13.548, 9.275, 0.438], [4.926, 5.307, 10.688], [7.351, 10.531, 8.613], [1.778, 1.263, 2.94], [12.726, 7.489, 10.156], [12.402, 11.301, 9.648], [2.99, 4.843, 1.738], [7.592, 6.187, 8.505], [1.183, 6.934, 12.903], [4.795, 7.41, 13.755], [6.25, 2.219, 12.252], [5.125, 4.007, 6.902], [11.827, 4.823, 12.556], [3.029, 6.046, 10.329], [12.256, 1.52, 12.178], [13.06, 1.557, 4.774], [2.498, 11.685, 12.272], [2.534, 11.994, 2.485], [4.336, 0.52, 4.727], [9.944, 12.436, 7.188], [2.973, 8.509, 5.498], [6.955, 0.378, 2.378], [8.951, 6.942, 13.352], [0.223, 2.726, 7.829], [10.963, 8.089, 6.324], [11.084, 5.114, 8.485], [10.701, 1.937, 7.763], [1.436, 10.574, 10.96], [3.219, 3.421, 6.432], [5.049, 3.871, 3.735], [7.239, 7.496, 6.901], [9.027, 11.978, 11.175], [6.84, 9.548, 1.273], [12.933, 5.767, 9.068], [1.086, 11.058, 7.478], [4.544, 8.363, 8.867], [7.141, 0.103, 9.168], [1.247, 5.267, 4.152], [7.424, 2.004, 5.292], [0.583, 6.001, 5.953], [7.893, 12.566, 1.682], [7.028, 8.645, 11.346], [3.85, 0.193, 9.994], [2.855, 0.539, 8.251], [5.123, 10.957, 4.1], [9.168, 4.827, 5.603], [6.739, 11.423, 0.405], [5.99, 5.819, 0.494], [3.212, 6.821, 8.462], [7.518, 5.498, 13.043], [10.543, 0.578, 1.411]]}}, "run_times": ["melt and quench on a learned NEP in LAMMPS, and an anneal on PET-MAD-S 1.6, 6 runs (100 atoms): 832 to 1,259 s each on 4 vCPUs (AMD EPYC, Intel Xeon).", "r²SCAN+rVV10 relaxation in VASP, 6 runs (100 atoms): 391 to 754 s each on 16 vCPUs (AMD EPYC, Intel Xeon).", "r²SCAN response to a field in VASP, 4 runs (100 atoms): 933 to 1,790 s each on 16 vCPUs (AMD EPYC, Intel Xeon).", "r²SCAN+rVV10 force constants in VASP, 4 runs (100 atoms): 404 to 683 s each on 16 vCPUs (AMD EPYC, Intel Xeon).", "r²SCAN+rVV10 elastic constants in VASP, 6 runs (100 atoms): 658 to 1,173 s each on 16 vCPUs (AMD EPYC, Intel Xeon).", "HSE06 levels in VASP, 4 runs (100 atoms): 168 to 207 s each on 16 vCPUs (AMD EPYC, Intel Xeon).", "r²SCAN optical spectrum in VASP, 4 runs (100 atoms): 363 to 850 s each on 16 vCPUs (AMD EPYC, Intel Xeon)."]}